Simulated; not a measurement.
{"formula": "CaO", "space_group": "Fm-3m", "property": "the electronic and static permittivities, Born charges and optical vibrations at Γ", "method": {"name": "the dielectric response, starting from the crystal as relaxed in r²SCAN", "program": "our DFT code", "run_in": "r²SCAN", "as_run": ["Our DFT code calculated the response to a field and the vibrations at Γ by perturbation theory in r²SCAN, for the relaxed crystal."], "by_quantity": ["birefringence: r²SCAN, of the electrons alone, at long wavelengths; in size", "refractive index: r²SCAN, of the electrons alone, at long wavelengths"], "in_general": "Perturbation theory gives the electronic permittivity and, except in most magnets, the Born charges. Where it can't take the ground state's functional, another stands in. Harmonic vibrations give the ions' part. Against measurements, r²SCAN's electronic permittivity was typically 5% off (HSE06's 2%), at worst 31% high or 66% low, and the top frequency 3%. Across 120 crystals, r²SCAN's static permittivity was typically 4% off below 20, and 21% above. Our DFT code gives the electrons' response and force constants. A repeat uses VASP. Our own scripts take slopes where runs give only forces or Berry phases, impose symmetry and sum rules, find the modes, and apply Gonze and Lee's formulas."}, "notes": ["Our DFT code calculated the response to a field and the vibrations at Γ by perturbation theory in r²SCAN, for the relaxed crystal."], "structure": {"cell": {"a": 4.795}, "sites": [["Ca", "4a", 0, 0, 0], ["O", "4b", 0.5, 0.5, 0.5]], "relaxed_in": "r²SCAN", "starting_structure": "a measured one from the Crystallography Open Database"}, "values": {"electronic_permittivity": 3.52, "static_permittivity": 14.0, "refractive_index": 1.877, "birefringence": 0, "lowest_optical_vibration_at_Γ_in_cm⁻¹": 284, "highest_vibration_at_Γ_without_the_longitudinal_shift_in_cm⁻¹": 284, "highest_vibration_at_Γ_with_the_longitudinal_shift_in_cm⁻¹": 566}, "notes_on_the_results": {"notes": ["Electronic permittivity ε∞, with the ions held: 3.52. Well below the gap and above the vibrations, the mean gives a refractive index of 1.877.", "Born charges in e, as means over directions: Ca +2.33, O −2.33.", "Static permittivity, with the ions free and the cell held: 14.0. The ions' part comes from the vibration at 284 cm⁻¹, whose kinetic energy is 71% O and 29% Ca.", "Optical vibrations at Γ, without the longitudinal shift, in cm⁻¹: 284* (×3). Those marked * are infrared-active. With the field that a long polar wave brings, the highest frequency in any direction is 566 cm⁻¹."]}, "run_times": {"this_calculation": ["Our DFT code, r²SCAN DFPT Γ-point phonons, permittivity and Born charges with their ground state (2 atoms, 7×7×7 k-mesh, 8×8×8 k-mesh for the field's response in a reduced basis): 13 s on 4 vCPUs (Intel Xeon)."]}}